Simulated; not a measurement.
{"formula": "Ti4C2O", "space_group": "C2/m", "property": "optical response and colour of a metal", "method": {"name": "r²SCAN", "program": "dft", "known_error": "In our tests on 21 metals, its reflectance near 633 nm missed the measured one by 4 percentage points in the median, but by 19 to 28 in copper, TiN and AuAl₂, and in an earlier test by 38 in VN."}, "notes": ["The spectrum is that of independent particles, without local fields or spin–orbit coupling. The free electrons' damping isn't calculated, but taken as 0.1 eV. The transitions between bands are smeared by 0.1 eV, and their lifetimes, which would smooth peaks and dips, are left out.", "A reflectance is a flat surface's at normal incidence, and the colour is that of its mirror reflection in daylight. They and ε are means over polarisations. The film is free-standing and has that mean ε, and the sunlight is AM1.5G. The sphere is far smaller than the wavelength, and a value for a range is a mean over photon energy.", "The lowest plasmon is taken as the first energy at which ε₁ rises through zero with an ε₂ under 2, or under 5 if that zero is sharp. The strongest peak of energy loss can lie far higher. Over 8 eV ε₁ often grazes zero, so the plasmon can be many eV wide, and another zero could have counted. Its energy hasn't been tested against measurement."], "structure": {"cell": {"a": 11.263, "b": 3.018, "c": 5.233, "beta": 116.96}, "sites": [["Ti", "4i", 0.1309, 0, 0.8105], ["Ti", "4i", 0.3651, 0, 0.7045], ["C", "4i", 0.2615, 0, 0.2608], ["O", "2a", 0, 0, 0]], "relaxed_in": "r²SCAN", "starting_structure": "a calculated one from the Alexandria database"}, "values": {"unscreened_plasma_energy_of_free_electrons_eV": 3.04, "least_unscreened_plasma_energy_over_polarisations_eV": 2.35, "polarisation_of_plasmon_and_onset": "in the direction in which the crystal conducts best", "lowest_plasmon_eV": 14.67, "interband_onset_eV": null, "reflectance_percent": {"450 nm": 40, "550 nm": 46, "633 nm": 53, "650 nm": 53}, "permittivity_at_633_nm": {"ε1": 0.03, "ε2": 19}, "interband_ε2": {"0.5 eV": 38, "0.75 eV": 29, "1 eV": 25, "1.25 eV": 28, "1.5 eV": 26, "2 eV": 18, "3 eV": 12, "5 eV": 10}, "colour_CIELAB": {"L*": 74, "a*": 4, "b*": 8, "C*": 9}, "sunlight_absorbed_by_an_opaque_piece_percent": 49, "daylight_through_a_10_nm_film_percent": 31, "width_of_hyperbolic_range_eV": 0.0, "absorption_of_a_small_sphere_in_water_um2_per_um3": {"400 to 700 nm": 16, "700 to 1350 nm": 5.0}, "mean_interband_ε2_from_800_to_2500_nm": 29}, "ground_state": {"method": "r²SCAN", "program": "dft", "energy_above_hull_meV_per_atom": 87, "magnetic_order": "none"}, "notes_on_the_results": {"notes": ["The free electrons' plasma energy is 3.04 eV (3.5 at 7° from c, 3.2 along b and 2.4 nearly perpendicular to the bc plane). The plasmon is given for light polarised in the direction in which the crystal conducts best. That polarisation's ε₁ first rises through zero at 0.87 eV, but with an ε₂ of 25 that is too damped to count as a plasmon. The lowest zero that is sharp, or has little loss, is the plasmon at 14.67 eV.", "Up to 8 eV, the mean ε₂ of the transitions between bands has local peaks of 38 at 0.5 eV, 30 at 1.3 eV and 13 at 4.0 eV. For light polarised in the direction in which the crystal conducts best, the ε₂ of the transitions between bands is already over 1 at 0.3 eV, the lowest energy that is looked at, so no onset is given. A clear window, in which it stays under 1 just above the plasmon, is looked for only where the plasmon lies under 5 eV.", "At 633 nm, by axis, ε is −1.7 + 21i perpendicular to the bc plane, 0.71 + 17i along b and 1.1 + 19i along c. Depending on the polarisation, the reflectance runs from 51 to 56%, a contrast of 5 points.", "The absorption of a small sphere of it in water has no strong, clear peak between 0.5 and 5 eV, but rises to 45 μm² per μm³ by 5 eV. The sphere's plasmon needs ε₁ near −3.5 and a small ε₂.", "From 4.18 eV to 5.45 eV, ε₁ is negative for one polarisation and positive for another, and that is the widest of several such stretches. But to count as hyperbolic it has to be larger in size than ε₂ in both, and no such range is 0.05 eV wide. Within that stretch it comes nearest at 4.72 eV, where ε is −2.1 + 9.6i perpendicular to the ab plane and 2.5 + 12i along a."]}, "run_times": {"this_property": ["r²SCAN single point with independent-particle optics (7 atoms, 784 k-points, 47 empty bands): 11 min on 4 vCPUs (AMD EPYC)."]}}